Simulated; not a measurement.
{"formula": "CaAg2SiTe4", "space_group": "I-42m", "property": "band gap under pressure", "method": {"name": "r²SCAN+rVV10, from cells of slightly less and more volume with the shape and atoms relaxed, at 0 K", "program": "dft", "known_error": "In our tests of r²SCAN on nine mostly stiff crystals without moments, the gap's dE/d ln V was on average 1.0 eV from the measured one and its dE/dP 7 meV per GPa, though a soft crystal's error per GPa can be many times that."}, "notes": ["The slopes leave out spin–orbit coupling, which can change them.", "The remaining notes are on the crystal's structure and ground state.", "r²SCAN+rVV10 puts Cu's and Ag's filled d levels too high, so such a compound's gap is typically 0.6 to 1.1 eV too narrow, and can close."], "caution": "Some of these results are doubtful; see the notes after them.", "values": {"gap_slope_with_pressure_meV_per_GPa": null, "gap_slope_with_log_volume_eV": null, "least_direct_gap_slope_with_log_volume_eV": -2.22, "hydrostatic_bulk_modulus_GPa": 33.8}, "structure": {"cell": {"a": 6.788, "c": 11.22}, "sites": [["Ag", "4d", 0, 0.5, 0.25], ["Ca", "2a", 0, 0, 0], ["Si", "2b", 0, 0, 0.5], ["Te", "8i", 0.2137, 0.2137, 0.3707]], "relaxed_in": "r²SCAN+rVV10", "starting_structure": "a calculated one from the Alexandria database"}, "ground_state": {"method": "r²SCAN+rVV10", "program": "dft", "energy_above_hull_meV_per_atom": 83, "band_gap_eV": 1.46, "band_gap_with_spin_orbit_eV": 1.44, "magnetic_order": "none"}, "notes_on_the_results": {"notes": ["With 2% less and more volume (steps of 0.02 in ln V), and the shape and atoms relaxed, the pressure changes by +0.67 and −0.68 GPa, which is a bulk modulus of 33.8 GPa. Each 1% of volume changes a by −0.08% and c by 1.17%.", "The r²SCAN+rVV10 gap changes by −80 meV when squeezed and by −13 meV when stretched. Those make no single slope, as the bottom of the conduction bands moves to another k-point when stretched. The squeezed side alone gives a dE/d ln V of 3.98 eV and the stretched side −0.65, and neither counts as a result.", "The least direct gap changes by +44 meV when squeezed and by −45 meV when stretched, so its dE/d ln V is −2.22 eV and its dE/dP is 65.6 meV per GPa.", "Its elastic constants didn't settle whether the structure is mechanically stable, and these results are for it with its symmetry kept."]}, "run_times": {"this_property": ["r²SCAN+rVV10 relaxation in a fixed cell, 7 runs (8 atoms, 144 k-points): from 9 s to 12 s (both of those: 3 steps) on 16 vCPUs (AMD EPYC), summing to 75 s.", "r²SCAN+rVV10 single point with band energies, 3 runs (8 atoms): from 18 s (32 k-points, bands at 32 k-points) to 23 s (75 k-points, bands at 32 k-points) on 4 vCPUs (AMD EPYC), summing to 59 s.", "Together these used 24 vCPU-minutes."]}}